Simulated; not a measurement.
{"formula": "Y3Mg3AuZn2", "space_group": "P-62m", "property": "Bader charges", "method": {"name": "r²SCAN, with Bader's analysis of the density", "program": "our DFT code", "known_error": "In our tests on over 100 crystals, our DFT code's and VASP's mean charges of an element differed by 0.01 e in the median, and by about 0.3 e at most, in perchlorates, where our DFT code's match a calculation with all the electrons."}, "notes": ["A Bader charge is not an oxidation state: in a salt it's usually smaller, and in an alloy it also counts how the atoms share the space.", "Our own script averages the atoms' charges, and gives any maximum of the density on a bond between two like atoms of a non-metal or metalloid to those atoms.", "Electrons between the atoms, as in an electride, count as an atom's unless the density has a maximum there.", "The values leave out spin–orbit coupling."], "values": {"mean_charges_e": {"Y": 1.53, "Mg": 1.31, "Au": -3.42, "Zn": -2.54}, "mean_basin_volumes_Å3": {"Y": 18.6, "Mg": 8.7, "Au": 46.0, "Zn": 38.2}}, "structure": {"cell": {"a": 7.505, "c": 4.186}, "sites": [["Y", "3f", 0.4113, 0, 0], ["Mg", "3g", 0.7556, 0, 0.5], ["Au", "1a", 0, 0, 0], ["Zn", "2d", "1/3", "2/3", 0.5]], "relaxed_in": "r²SCAN", "starting_structure": "a calculated one from the Open Quantum Materials Database"}, "ground_state": {"method": "r²SCAN", "program": "our DFT code", "energy_above_hull_meV_per_atom": 1, "magnetic_order": "none"}, "run_times": {"this_property": ["Our DFT code, r²SCAN single point with Bader charges (9 atoms, 588 k-points): 31 s on 4 vCPUs (AMD EPYC)."]}}